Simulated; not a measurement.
{"formula": "Na2Bi5AuO11", "space_group": "P4/mbm", "property": "electric field gradients and quadrupole couplings", "method": {"name": "r²SCAN", "program": "dft", "known_error": "These runs use's own PAW data, which differ from the ground state's."}, "notes": ["Spin–orbit coupling is left out, which can move the gradients at and beside Bi and Au. In our tests it moved some heavy elements' by next to nothing, and Bi's in Bi₂Se₃ by over half.", "The remaining notes are on the crystal's structure and ground state.", "In our tests on compounds of Rh, Ir, Pd, Pt or Au with oxygen or a halogen, the gap in r²SCAN was typically 30 to 50% narrower than HSE06's, which may itself be too wide.", "With spin–orbit coupling a gap in r²SCAN is usually too narrow, so it needn't be nearer the real one than the gap without."], "caution": "Some of these results are doubtful; see the notes after them.", "values": {"sites": {"Na": {"Vzz_1e21_V_per_m2": 0.88, "asymmetry": 0.2, "isotope": "23Na", "quadrupole_coupling_size_MHz": 2.21, "highest_NQR_line_MHz": 1.11}, "Bi1": {"Vzz_1e21_V_per_m2": -11.9, "asymmetry": 0.13, "Vzz_axis": "along c (towards a neighbouring O)", "isotope": "209Bi", "quadrupole_coupling_size_MHz": 121, "highest_NQR_line_MHz": 20.2}, "Bi2": {"Vzz_1e21_V_per_m2": -36.4, "asymmetry": 0.79, "Vzz_axis": "at right angles to c (towards a neighbouring O)", "isotope": "209Bi", "quadrupole_coupling_size_MHz": 371, "highest_NQR_line_MHz": 58.7}, "Au": {"Vzz_1e21_V_per_m2": 31.1, "asymmetry": 0.0, "isotope": "197Au", "quadrupole_coupling_size_MHz": 412, "highest_NQR_line_MHz": 206}, "O1": {"Vzz_1e21_V_per_m2": 13.9, "asymmetry": 0.1, "isotope": "17O", "quadrupole_coupling_size_MHz": 8.62, "highest_NQR_line_MHz": 2.58}, "O2": {"Vzz_1e21_V_per_m2": 9.01, "asymmetry": 0.94, "isotope": "17O", "quadrupole_coupling_size_MHz": 5.58, "highest_NQR_line_MHz": 1.49}, "O3": {"Vzz_1e21_V_per_m2": -7.0, "asymmetry": 0.8, "isotope": "17O", "quadrupole_coupling_size_MHz": 4.33, "highest_NQR_line_MHz": 1.18}, "O4": {"Vzz_1e21_V_per_m2": 11.1, "asymmetry": 0.77, "isotope": "17O", "quadrupole_coupling_size_MHz": 6.84, "highest_NQR_line_MHz": 1.88}}}, "structure": {"cell": {"a": 12.279, "c": 3.875}, "sites": [["Na", "4g", 0.206, 0.706, 0], ["Bi", "2d", 0, 0.5, 0], ["Bi", "8j", 0.0475, 0.2305, 0.5], ["Au", "2a", 0, 0, 0], ["O", "2c", 0, 0.5, 0.5], ["O", "4h", 0.2907, 0.7907, 0.5], ["O", "8i", 0.0025, 0.6706, 0], ["O", "8i", 0.1093, 0.1222, 0]], "relaxed_in": "r²SCAN", "starting_structure": "a measured one from the Crystallography Open Database"}, "ground_state": {"method": "r²SCAN", "program": "dft", "energy_above_hull_meV_per_atom": 67, "magnetic_order": "none"}, "notes_on_the_results": {"notes": ["The gradients are for atoms at rest. Vzz is the tensor's principal value of largest size. A coupling is the size of eQVzz/h, for the isotope's tabulated quadrupole moment Q (Stone, IAEA, INDC(NDS)-0833, 2021, and for Bi arXiv:2503.19488). A site's number counts its element's sites in the structure's order.", "By Löwdin's projections in the DFT code, Bi1's p orbital along the axis of Vzz holds 0.53 electrons, and the two across it 0.59 each on average; Bi2's p orbital along the axis of Vzz holds 0.61 electrons, and the two across it 0.54 each on average. These counts move charge from anions to cations, so they compare only between sites with like neighbours, and to about 0.03 electron. In our tests an imbalance of under 0.2 electron followed the gradient poorly.", "The gradient at Au is less sure than the known error says. Those of linear gold(I) were 11 to 38% too small, and those of square-planar gold(III) up to 1.9 mm/s off, most of all where the measured one is near zero.", "Where the asymmetry is near 1, Vzz's sign and axis say little.", "The remaining notes are on the crystal's structure and ground state.", "The ground state's band edges weren't searched for again with spin–orbit coupling, so its gap with that may be too wide."]}, "run_times": {"this_property": ["r²SCAN single point with electric field gradients (38 atoms, 90 k-points): 46 s on 4 vCPUs (Intel Xeon).", "r²SCAN single point (38 atoms, 90 k-points): 26 s on 16 vCPUs (AMD EPYC).", "Together these used 10 vCPU-minutes."]}}